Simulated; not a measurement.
{"formula": "La2O3", "space_group": "P-3m1", "property": "a dopant's or impurity's charge states, levels and formation energy", "of": {"defect": "interstitial Mo"}, "series": ["Guests between the atoms in La2O3 (P-3m1)", "Mo between the atoms in different crystals"], "results": {"r²SCAN": {"method": {"name": "r²SCAN supercell at one k-point, searched from several starting structures in PBEsol, corrected for its size, and set against HSE06's band edges, with the energies of the states that are stable or nearly so from a larger supercell of 120 atoms", "program": "VASP 6.6.1 for the supercells and the alignment of the band edges, and our DFT code for the host's permittivities, gap in HSE06 and competing phases, with our own scripts for the search, the relaxations and the size correction", "known_error": "As it's run here, against 10 measured levels of interstitials (all in Si or Ge), this method was 0.08 eV off on average, or 7% of the gap (18% at worst), where guessing mid-gap is 27% off. Any that it didn't find in the gap (2) count as at its edge. That passed our mark. As it's run here, against 33 measured levels of 4d and 5d metals on a site (21 in Si or Ge), this method was 0.18 eV off on average, or 14% of the gap (35% at worst), and mostly too high, where guessing mid-gap is 26% off. Any that it didn't find in the gap (5) count as at its edge. That passed our mark. The tests of the method as it's run here weren't blind: the calculation, and our rules for which values count, were refined after results on those cases had been seen, though nothing was fitted to them. Formation energies were checked only for 8 interstitial 3d metals in Si, and were 0.43 eV (16%) from measured ones on average, and mostly too low.", "formation_energies": "They are VASP's, all lowered by 0.13 eV, which is our DFT code's difference from it on single points at a charge of +3, each with its own elements. That is because VASP's PAW files here are lighter."}, "values": {"host_band_gap_in_HSE06_eV": 5.28, "stable_charges": [6, 4, 3, 2, 1, 0], "further_charges_may_be_stable": true, "transition_levels": [{"charges": "+6/+4", "above_valence_band_eV": 1.8, "below_conduction_band_eV": 3.49}, {"charges": "+4/+3", "above_valence_band_eV": 2.22, "below_conduction_band_eV": 3.06}, {"charges": "+3/+2", "above_valence_band_eV": 2.96, "below_conduction_band_eV": 2.32}, {"charges": "+2/+1", "above_valence_band_eV": 3.02, "below_conduction_band_eV": 2.26}, {"charges": "+1/0", "above_valence_band_eV": 3.94, "below_conduction_band_eV": 1.34}], "formation_energy_with_fermi_level_at_valence_band_top_eV": {"+6": -10.8, "+5": -8.91, "+4": -7.21, "+3": -4.99, "+2": -2.02, "+1": 0.99, "0": 4.93}, "formation_energy_with_fermi_level_in_mid_gap_eV": 2.94, "growth_for_these_energies": {"favours_the_defect": "most", "chemical_potentials_from_elements_at_0_K_eV": {"Mo": 0.0}, "in_equilibrium_with": ["elemental Mo"]}, "unpaired_electrons": {"+6": 0, "+4": 2, "+3": 3, "+2": 0, "+1": 1, "0": 0}, "capture_of_a_carrier": {"charge_before": 1, "captures": "hole", "zero_phonon_line_eV": 3.02, "relaxation_energy_eV": 1.04, "mean_phonon_energy_meV": 40, "huang_rhys_factor": 26.1, "classical_barrier_to_nonradiative_capture_eV": 0.95, "emission_peak_if_radiative_eV": 1.98, "emission_width_at_300_K_eV": 0.59}}, "bader_charges": {"method": "Bader's partition of r²SCAN's density in our DFT code, on VASP's structures and spins, in units of e. They are usually much smaller than formal charges.", "by_the_cell's_charge": {"+6": {"guest": 2.85, "nearest_neighbours": [{"element": "O", "count": 6, "mean_charge": -1.21, "in_the_perfect_crystal": -1.37}]}, "+4": {"guest": 2.17, "nearest_neighbours": [{"element": "O", "count": 7, "mean_charge": -1.29, "in_the_perfect_crystal": -1.38}]}, "+3": {"guest": 1.83, "nearest_neighbours": [{"element": "O", "count": 6, "mean_charge": -1.33, "in_the_perfect_crystal": -1.37}]}, "+2": {"guest": 1.47, "nearest_neighbours": [{"element": "O", "count": 7, "mean_charge": -1.32, "in_the_perfect_crystal": -1.38}]}, "+1": {"guest": 1.1, "nearest_neighbours": [{"element": "O", "count": 6, "mean_charge": -1.34, "in_the_perfect_crystal": -1.37}]}, "0": {"guest": 0.8, "nearest_neighbours": [{"element": "O", "count": 6, "mean_charge": -1.35, "in_the_perfect_crystal": -1.37}]}}}, "second_code": {"method": "Our DFT code repeated the stable states in r²SCAN as single points on VASP's structures and spins, with its own PAW files and its own energies of the elements. It then searched each for a lower electronic state, with the spin free and the atoms held. The structures, the band edges, any change in a larger supercell and any hydrogen-like estimate are taken from the first calculation, so those aren't checked.", "levels_above_valence_band": {"(+6/+4)": {"VASP_eV": 1.8, "dft_eV": 1.83, "difference_as_percent_of_the_gap": 0.6}, "(+4/+3)": {"VASP_eV": 2.22, "dft_eV": 2.24, "difference_as_percent_of_the_gap": 0.3}, "(+3/+2)": {"VASP_eV": 2.96, "dft_eV": 3.01, "difference_as_percent_of_the_gap": 1.0}, "(+2/+1)": {"VASP_eV": 3.02, "dft_eV": 3.02, "difference_as_percent_of_the_gap": -0.1}, "(+1/0)": {"VASP_eV": 3.94, "dft_eV": 3.94, "difference_as_percent_of_the_gap": -0.1}}, "formation_energy_from_the_elements_in_mid_gap": {"VASP_eV": 3.07, "dft_eV": 2.94, "difference_as_percent": -4.1}, "search_by_charge": {"+6": "It found no state more than 0.05 eV lower.", "+4": "It found no state more than 0.05 eV lower.", "+3": "It found no state more than 0.05 eV lower.", "+2": "It found no state more than 0.05 eV lower.", "+1": "It found no state more than 0.05 eV lower.", "0": "It found no state more than 0.05 eV lower."}}, "g0w0": {"method": "Our DFT code ran G₀W₀ from r²SCAN, without spin–orbit coupling, on the host's own cell, with a k-mesh of 5×5×4, and on the defect's closed shells, with the supercell's 60 sites and one k-point. A closed shell's quasiparticle gives the level with the atoms held, and our own code corrects that for the cell's size, taking its charge as a point. VASP's energy of the relaxation that follows is added where an electron leaves, and subtracted where one arrives. A level that takes several electrons at once is the mean of its steps. These levels weren't converged in the cell's size or checked against measurements, and a d or f level can depend strongly on the functional from which G₀W₀ starts.", "host's_gap_eV": 5.56, "levels": {"(+2/+1)": {"r²SCAN's_level_as_percent_of_HSE06's_gap": 57, "G₀W₀'s_level_above_its_valence_band_eV": 3.16, "as_percent_of_its_gap": 57, "steps": [{"from_charge": 2, "to_charge": 1, "G₀W₀'s_level_with_the_atoms_held_eV": 4.61, "r²SCAN's_relaxation_energy_eV": 1.49, "change_in_a_larger_supercell_eV": 0.04}]}, "(+1/0)": {"r²SCAN's_level_as_percent_of_HSE06's_gap": 75, "G₀W₀'s_level_above_its_valence_band_eV": 4.03, "as_percent_of_its_gap": 72, "steps": [{"from_charge": 0, "to_charge": 1, "G₀W₀'s_level_with_the_atoms_held_eV": 3.31, "r²SCAN's_relaxation_energy_eV": 0.67, "change_in_a_larger_supercell_eV": 0.04}]}}}}, "HSE06": {"method": {"name": "HSE06 supercell at one k-point, with the atoms relaxed from where r²SCAN left them after a search in PBEsol, and corrected for its size, with r²SCAN's changes of energy in a larger supercell of 120 atoms", "program": "Our DFT code, after the semilocal runs in VASP 6.6.1, with our own scripts for the search, the relaxations and the size correction", "known_error": "As it's run here, against 9 measured levels of interstitials (all in Si or Ge), this method was 0.13 eV off on average, or 12% of the gap (28% at worst), where guessing mid-gap is 26% off. Any that it didn't find in the gap (2) count as at its edge. That missed our pass mark, since it lacked over a fifth of the levels. It gave no value for 1 more. As it's run here, against 33 measured levels of 4d and 5d metals on a site (21 in Si or Ge), this method was 0.12 eV off on average, or 10% of the gap (32% at worst), and mostly too high, where guessing mid-gap is 26% off. Any that it didn't find in the gap (6) count as at its edge. That passed our mark. The tests of the method as it's run here weren't blind: the calculation, and our rules for which values count, were refined after results on those cases had been seen, though nothing was fitted to them."}, "values": {"host_band_gap_eV": 5.23, "stable_charges": [6, 4, 3, 2, 1, 0], "further_charges_may_be_stable": true, "transition_levels": [{"charges": "+6/+4", "above_valence_band_eV": 1.67, "below_conduction_band_eV": 3.57}, {"charges": "+4/+3", "above_valence_band_eV": 2.19, "below_conduction_band_eV": 3.04}, {"charges": "+3/+2", "above_valence_band_eV": 2.98, "below_conduction_band_eV": 2.26}, {"charges": "+2/+1", "above_valence_band_eV": 3.08, "below_conduction_band_eV": 2.16}, {"charges": "+1/0", "above_valence_band_eV": 4.06, "below_conduction_band_eV": 1.17}], "capture_of_a_carrier": {"charge_before": 4, "captures": "electron", "zero_phonon_line_eV": 3.04, "relaxation_energy_eV": 2.49, "classical_barrier_to_nonradiative_capture_eV": 0.03, "emission_peak_if_radiative_eV": null, "emission_width_at_300_K_eV": null}}}, "DD-RSH-CAM": {"method": {"name": "DD-RSH-CAM supercell at one k-point, with the atoms relaxed from where r²SCAN left them after a search in PBEsol, and corrected for its size, with r²SCAN's changes of energy in a larger supercell of 120 atoms", "program": "Our DFT code, after the semilocal runs in VASP 6.6.1, with our own scripts for the search, the relaxations and the size correction", "known_error": "As it's run here, against 9 measured levels of interstitials (all in Si or Ge), this method was 0.23 eV off on average, or 20% of the gap (54% at worst), and mostly too high, where guessing mid-gap is 26% off. Any that it didn't find in the gap (2) count as at its edge. That missed our pass mark, since it lacked over a fifth of the levels. It gave no value for 1 more. As it's run here, against 31 measured levels of 4d and 5d metals on a site (21 in Si or Ge), this method was 0.17 eV off on average, or 13% of the gap (32% at worst), and mostly too high, where guessing mid-gap is 25% off. Any that it didn't find in the gap (6) count as at its edge. That passed our mark. It gave no value for 2 more. The tests of the method as it's run here weren't blind: the calculation, and our rules for which values count, were refined after results on those cases had been seen, though nothing was fitted to them."}, "values": {"host_band_gap_eV": 6.23, "stable_charges": [6, 5, 4, 3, 1, 0], "further_charges_may_be_stable": true, "transition_levels": [{"charges": "+6/+5", "above_valence_band_eV": 2.19, "below_conduction_band_eV": 4.04}, {"charges": "+5/+4", "above_valence_band_eV": 2.27, "below_conduction_band_eV": 3.96}, {"charges": "+4/+3", "above_valence_band_eV": 2.76, "below_conduction_band_eV": 3.47}, {"charges": "+3/+1", "above_valence_band_eV": 3.84, "below_conduction_band_eV": 2.39}, {"charges": "+1/0", "above_valence_band_eV": 4.91, "below_conduction_band_eV": 1.32}], "capture_of_a_carrier": {"charge_before": 4, "captures": "electron", "zero_phonon_line_eV": 3.47, "relaxation_energy_eV": 2.7, "classical_barrier_to_nonradiative_capture_eV": 0.06, "emission_peak_if_radiative_eV": null, "emission_width_at_300_K_eV": null}}}}, "formation_energy_from_the_elements_in_mid_gap": {"about": "The guest comes from its element at 0 K, and any atom that it replaces returns to its own, so no compound limits their chemical potentials. The Fermi level is in the middle of HSE06's gap, and each method has its own lowest charge there. The elements have r²SCAN's structures and magnetic orders in each method, but for weak moments and moves worth under 0.05 eV, and any change that r²SCAN found in a larger supercell is added in each. Unless it's noted otherwise, the r²SCAN and rev-vdW-DF2 values are VASP's, shifted by our DFT code's difference from it on single points in r²SCAN. The HSE06 value comes from the same code and supercells as its levels, with no dispersion forces. The rev-vdW-DF2 value comes from single points in VASP on r²SCAN's structures and spins, at each charge within 0.5 eV of the lowest in r²SCAN. HSE06's and rev-vdW-DF2's formation energies haven't been checked against measurements. The charge in mid-gap is +3 in r²SCAN, +3 in HSE06, +2 in rev-vdW-DF2. HSE06's value rests on elemental Mo, and a hybrid is poorly suited to a metal with partly filled d bands.", "r²SCAN": {"program": "VASP, shifted towards our DFT code", "charge": 3, "energy_eV": 2.94}, "HSE06": {"program": "our DFT code", "charge": 3, "energy_eV": 2.83, "by_charge_with_fermi_level_at_valence_band_top_eV": {"+6": -10.55, "+4": -7.21, "+3": -5.02, "+2": -2.04, "+1": 1.04, "0": 5.1}}, "rev-vdW-DF2": {"program": "VASP, shifted towards our DFT code", "charge": 2, "energy_eV": 3.35}, "agreement": {"on_the_sign": "they agree", "spread_eV": 0.52, "spread_as_percent_of_the_mean_size": 17}}, "explaining_quantities": {"about": "These are for the first supercell, and the charges that came out stable, except those whose energy is only an estimate. Each functional relaxes from the last one's structure, and stops once it's predicted to gain under 8 meV more (16 in r²SCAN, after its first step), so distances may be a few hundredths of an Å off its own minimum, or still the last one's. One k-point can split bonds that should be equal, by as much as 6% for a soft centre in a narrow gap, and so a splitting of that size doesn't show a real distortion. A guest's move off its site may be false too. Orbitals are Kohn–Sham ones at the supercell's one k-point, which misses the band edges, and count from that functional's own valence-band top with no correction for the cell's charge, so they aren't transition levels. The nearest atoms needn't all be bonded.", "host_band_edges_on_r²SCAN's_structure_with_the_mean_potentials_aligned": {"r²SCAN": {"valence_band_top_eV": 0.0, "conduction_band_bottom_eV": 4.24}, "HSE06": {"valence_band_top_eV": -0.69, "conduction_band_bottom_eV": 4.59}}, "host_static_permittivity_in_r²SCAN_principal_values": [26.0, 26.0, 26.7], "r²SCAN": {"moments_and_shares": "within VASP's atomic spheres", "by_charge": {"+6": {"nearest_atoms_Å": {"O": [1.91, 1.91, 1.92, 1.93, 1.94, 1.95]}, "largest_move_of_a_host_atom_Å": 0.75, "the_cell's_moment_μB": 0, "highest_filled_orbital": {"eV": -0.07, "percent_on_the_guest": 0}, "lowest_empty_orbital": {"eV": 2.19, "percent_on_the_guest": 68}}, "+4": {"nearest_atoms_Å": {"O": [2.07, 2.08, 2.09, 2.09, 2.19, 2.2, 2.2]}, "largest_move_of_a_host_atom_Å": 0.61, "the_cell's_moment_μB": 2, "moment_on_the_guest_μB": 1.48, "highest_filled_orbital": {"eV": 0.95, "percent_on_the_guest": 62}, "lowest_empty_orbital": {"eV": 2.65, "percent_on_the_guest": 63}}, "+3": {"nearest_atoms_Å": {"O": [2.14, 2.14, 2.14, 2.15, 2.15, 2.15]}, "largest_move_of_a_host_atom_Å": 0.39, "the_cell's_moment_μB": 3, "moment_on_the_guest_μB": 2.28, "highest_filled_orbital": {"eV": 1.2, "percent_on_the_guest": 73}, "lowest_empty_orbital": {"eV": 3.0, "percent_on_the_guest": 61}}, "+2": {"nearest_atoms_Å": {"O": [2.24, 2.24, 2.24, 2.25, 2.28, 2.28, 2.28]}, "largest_move_of_a_host_atom_Å": 0.46, "the_cell's_moment_μB": 0, "highest_filled_orbital": {"eV": 1.78, "percent_on_the_guest": 72}, "lowest_empty_orbital": {"eV": 3.63, "percent_on_the_guest": 61}}, "+1": {"nearest_atoms_Å": {"O": [2.27, 2.27, 2.27, 2.27, 2.28, 2.27]}, "largest_move_of_a_host_atom_Å": 0.23, "the_cell's_moment_μB": 1, "moment_on_the_guest_μB": 0.79, "highest_filled_orbital": {"eV": 2.16, "percent_on_the_guest": 71}, "lowest_empty_orbital": {"eV": 3.59, "percent_on_the_guest": 62}}, "0": {"nearest_atoms_Å": {"O": [2.3, 2.3, 2.3, 2.3, 2.3, 2.3]}, "largest_move_of_a_host_atom_Å": 0.33, "the_cell's_moment_μB": 0, "highest_filled_orbital": {"eV": 2.88}, "lowest_empty_orbital": {"eV": 4.33, "percent_on_the_guest": 3}}}}, "HSE06": {"moments_and_shares": "Hirshfeld's and Voronoi's, in our DFT code", "by_charge": {"+6": {"nearest_atoms_Å": {"O": [1.9, 1.9, 1.91, 1.92, 1.93, 1.93]}, "largest_move_of_a_host_atom_Å": 0.73, "the_cell's_moment_μB": 0, "highest_filled_orbital": {"eV": -0.08, "percent_on_the_guest": 0}, "lowest_empty_orbital": {"eV": 3.27, "percent_on_the_guest": 50}}, "+4": {"nearest_atoms_Å": {"O": [2.07, 2.08, 2.08, 2.09, 2.18, 2.18, 2.19]}, "largest_move_of_a_host_atom_Å": 0.62, "the_cell's_moment_μB": 2, "moment_on_the_guest_μB": 1.4, "highest_filled_orbital": {"eV": 1.02, "percent_on_the_guest": 49}, "lowest_empty_orbital": {"eV": 3.76, "percent_on_the_guest": 44}}, "+3": {"nearest_atoms_Å": {"O": [2.14, 2.14, 2.14, 2.14, 2.14, 2.15]}, "largest_move_of_a_host_atom_Å": 0.39, "the_cell's_moment_μB": 3, "moment_on_the_guest_μB": 2.18, "highest_filled_orbital": {"eV": 1.21, "percent_on_the_guest": 61}, "lowest_empty_orbital": {"eV": 4.1, "percent_on_the_guest": 40}}, "+2": {"nearest_atoms_Å": {"O": [2.24, 2.24, 2.24, 2.26, 2.26, 2.26, 2.26]}, "largest_move_of_a_host_atom_Å": 0.49, "the_cell's_moment_μB": 0, "highest_filled_orbital": {"eV": 1.97, "percent_on_the_guest": 59}, "lowest_empty_orbital": {"eV": 4.83, "percent_on_the_guest": 44}}, "+1": {"nearest_atoms_Å": {"O": [2.26, 2.26, 2.26, 2.26, 2.26, 2.26]}, "largest_move_of_a_host_atom_Å": 0.24, "the_cell's_moment_μB": 1, "moment_on_the_guest_μB": 0.75, "highest_filled_orbital": {"eV": 2.48, "percent_on_the_guest": 59}, "lowest_empty_orbital": {"eV": 4.84, "percent_on_the_guest": 43}}, "0": {"nearest_atoms_Å": {"O": [2.29, 2.29, 2.29, 2.29, 2.29, 2.29]}, "largest_move_of_a_host_atom_Å": 0.35, "the_cell's_moment_μB": 0, "highest_filled_orbital": {"eV": 3.27, "percent_on_the_guest": 59}, "lowest_empty_orbital": {"eV": 5.38, "percent_on_the_guest": 2}}}}, "DD-RSH-CAM": {"moments_and_shares": "Hirshfeld's and Voronoi's, in our DFT code", "by_charge": {"+6": {"nearest_atoms_Å": {"O": [1.88, 1.88, 1.89, 1.9, 1.91, 1.91]}, "largest_move_of_a_host_atom_Å": 0.74, "the_cell's_moment_μB": 0, "highest_filled_orbital": {"eV": -0.08, "percent_on_the_guest": 0}, "lowest_empty_orbital": {"eV": 4.49, "percent_on_the_guest": 49}}, "+5": {"nearest_atoms_Å": {"O": [1.88, 1.89, 1.99, 2.01, 2.02, 2.03]}, "largest_move_of_a_host_atom_Å": 0.71, "the_cell's_moment_μB": 1, "moment_on_the_guest_μB": 0.76, "highest_filled_orbital": {"eV": 1.22, "percent_on_the_guest": 51}, "lowest_empty_orbital": {"eV": 4.68, "percent_on_the_guest": 50}}, "+4": {"nearest_atoms_Å": {"O": [2.05, 2.06, 2.06, 2.07, 2.18, 2.18, 2.18]}, "largest_move_of_a_host_atom_Å": 0.63, "the_cell's_moment_μB": 2, "moment_on_the_guest_μB": 1.47, "highest_filled_orbital": {"eV": 0.97, "percent_on_the_guest": 48}, "lowest_empty_orbital": {"eV": 5.01, "percent_on_the_guest": 39}}, "+3": {"nearest_atoms_Å": {"O": [2.13, 2.13, 2.13, 2.14, 2.14, 2.14]}, "largest_move_of_a_host_atom_Å": 0.39, "the_cell's_moment_μB": 3, "moment_on_the_guest_μB": 2.26, "highest_filled_orbital": {"eV": 1.15, "percent_on_the_guest": 61}, "lowest_empty_orbital": {"eV": 5.33, "percent_on_the_guest": 32}}, "+1": {"nearest_atoms_Å": {"O": [2.26, 2.26, 2.26, 2.26, 2.26, 2.26]}, "largest_move_of_a_host_atom_Å": 0.24, "the_cell's_moment_μB": 1, "moment_on_the_guest_μB": 0.78, "highest_filled_orbital": {"eV": 2.71, "percent_on_the_guest": 60}, "lowest_empty_orbital": {"eV": 6.08, "percent_on_the_guest": 35}}, "0": {"nearest_atoms_Å": {"O": [2.29, 2.29, 2.29, 2.29, 2.3, 2.3]}, "largest_move_of_a_host_atom_Å": 0.35, "the_cell's_moment_μB": 0, "highest_filled_orbital": {"eV": 3.61, "percent_on_the_guest": 61}, "lowest_empty_orbital": {"eV": 6.42, "percent_on_the_guest": 2}}}}}, "structure": {"host": {"relaxed_in": "r²SCAN", "relaxed_by": "our DFT code", "cell": {"a": 3.935, "c": 6.127}, "sites": [["La", "2d", "1/3", "2/3", 0.2462], ["O", "1a", 0, 0, 0], ["O", "2d", "1/3", "2/3", 0.6461]], "starting_structure": "a calculated one from the Materials Project"}, "defect_in_r²SCAN": {"supercell_vectors_Å": [[7.871, 0.0, -6.127], [-3.935, 6.816, -6.127], [3.935, 6.816, 6.127]], "the_16_nearest_atoms_from_the_guest_by_charge_Å": {"+6": [["O", 0.02, 1.58, 1.07], ["O", -1.37, 0.8, -1.07], ["O", 1.41, 0.78, -1.06], ["O", -1.42, -0.81, 1.04], ["O", 1.43, -0.84, 1.02], ["O", -0.01, -1.67, -1.0], ["La", -0.01, -2.49, 2.15], ["La", 2.11, -1.31, -2.16], ["La", -2.13, -1.26, -2.17], ["La", 0.04, 2.42, -2.26], ["La", -2.1, 1.19, 2.26], ["La", 2.15, 1.14, 2.25], ["O", 0.02, -0.09, -3.57], ["O", 0.01, -0.08, 3.57], ["O", 0.02, 4.28, -0.93], ["O", -3.74, 2.11, 0.94]], "+4": [["O", 1.49, -0.87, 1.14], ["O", 0.0, 0.02, -2.08], ["O", -1.51, -0.88, 1.13], ["O", 0.0, 1.75, 1.14], ["O", -0.01, -2.1, -0.62], ["O", -1.83, 1.06, -0.58], ["O", 1.84, 1.06, -0.58], ["La", 0.01, 2.55, -1.4], ["La", 2.2, -1.28, -1.42], ["La", -2.22, -1.25, -1.42], ["La", 2.02, 1.17, 2.28], ["La", -2.02, 1.17, 2.28], ["La", 0.0, -2.33, 2.3], ["O", -0.01, 0.0, 3.77], ["La", 0.0, -4.43, -0.96], ["La", -3.86, 2.21, -0.96]], "+3": [["O", 0.0, -1.93, -0.92], ["O", 1.67, -0.96, 0.95], ["O", 1.67, 0.96, -0.94], ["O", 0.0, 1.94, 0.92], ["O", -1.67, -0.96, 0.94], ["O", -1.68, 0.96, -0.94], ["La", 0.0, 2.43, -1.89], ["La", -2.09, -1.21, -1.91], ["La", -2.09, 1.22, 1.91], ["La", 2.09, 1.21, 1.91], ["La", -0.01, -2.42, 1.9], ["La", 2.08, -1.22, -1.92], ["O", -0.01, 0.02, 3.39], ["O", 0.0, -0.01, -3.39], ["O", 3.88, -2.23, -0.9], ["O", 3.87, 2.26, 0.9]], "+2": [["O", 1.87, 1.07, -0.63], ["O", -1.86, 1.08, -0.62], ["O", -0.01, -2.16, -0.62], ["O", 0.0, 0.0, -2.25], ["O", 1.74, -1.01, 1.06], ["O", 0.0, 2.02, 1.06], ["O", -1.75, -1.0, 1.06], ["La", 2.11, -1.24, -1.48], ["La", 0.01, 2.45, -1.48], ["La", -2.13, -1.21, -1.48], ["La", 2.04, 1.16, 1.99], ["La", -2.03, 1.18, 1.99], ["La", -0.01, -2.34, 1.99], ["O", 0.0, 0.0, 3.49], ["La", -3.87, 2.23, -1.18], ["La", 3.87, 2.23, -1.18]], "+1": [["O", -1.82, 1.05, -0.87], ["O", 0.0, -2.1, -0.88], ["O", 1.81, 1.05, -0.88], ["O", -0.01, 2.1, 0.88], ["O", 1.82, -1.04, 0.88], ["O", -1.82, -1.05, 0.88], ["La", 0.0, -2.38, 1.73], ["La", 2.06, -1.19, -1.72], ["La", 0.0, 2.38, -1.73], ["La", -2.06, -1.19, -1.73], ["La", -2.07, 1.19, 1.73], ["La", 2.06, 1.19, 1.73], ["O", 0.0, 0.0, -3.29], ["O", 0.0, 0.0, 3.29], ["O", 0.01, -4.54, 0.89], ["O", -0.02, 4.54, -0.88]], "0": [["O", 1.84, -1.06, 0.87], ["O", -1.85, 1.06, -0.86], ["O", -1.84, -1.06, 0.87], ["O", 1.84, 1.07, -0.86], ["O", 0.0, -2.13, -0.86], ["O", 0.0, 2.13, 0.87], ["La", -2.02, -1.17, -1.72], ["La", 2.02, -1.16, -1.72], ["La", 0.0, 2.33, -1.72], ["La", 0.0, -2.33, 1.73], ["La", -2.02, 1.17, 1.73], ["La", 2.02, 1.17, 1.73], ["O", 0.0, 0.0, -3.39], ["O", 0.0, 0.0, 3.4], ["O", -3.92, -2.27, -0.89], ["O", 3.93, -2.25, -0.89]]}}}, "notes": {"on all the methods": ["Charges from +6 to 0 were calculated, in a supercell of 60 atoms whose images lie 10.0 Å apart. There, at one mean-value k-point, away from Γ, VASP relaxed 119 defect structures with PBEsol, and then, with r²SCAN, the best at each charge that the defect held. A relaxation stops, often at its first step in the second functional, once it is predicted to gain under 4 meV more in the first or 8 meV in the second (16 after its first step), and that gain is counted. One that runs out of steps may have up to 50 meV left. The size correction (after Kumagai and Oba) uses a static permittivity of 26 to 27 by axis. Of the structures in PBEsol, 84 began from random places, at charges of +6, +5, +4, +3, +2, +1 and 0, and two of these came to no usable end. Where PBEsol left other forms near the best there, the lowest few were relaxed in r²SCAN too. Last, five in PBEsol began from the best structure of a nearby charge. That stage, with its finds carried to nearby charges, lowered the first supercell's own state by 0.15 eV at +4.", "Only its likeliest places and some random ones were calculated, so a lower one may have been missed.", "A guest that takes a host atom's site, and leaves that atom between the others, can count as this defect too, but the search often misses such forms. The values aren't compared with those of the two as separate defects, which may cost less.", "Only the nearest neighbours are listed, so longer bonds may be left out.", "Every value leaves out spin–orbit coupling, which in r²SCAN hardly changes the host's gap.", "The host was relaxed with its symmetry kept. On a coarser k-mesh that both codes took, VASP's gap with the supercell's PAW files differs from our DFT code's in HSE06 by +0.012 eV (+0.2%), and in DD-RSH-CAM by +0.013 eV (+0.2%).", "DD-RSH-CAM's share of exact exchange comes from the electronic permittivity in r²SCAN, and wasn't made self-consistent. Fitted to the screening in the random-phase approximation on r²SCAN's bands, its inverse range is 1.44 Å⁻¹.", "The search can still miss a lower structure. In 91 settled defects of a random sample, twelve further random starting structures at each charge that they held lowered the least energy at some Fermi level by over 0.1 eV in 11, in r²SCAN's first supercell. The median of those falls was 0.4 eV (17% of the gap), and the largest 1.9 eV. Counting unstable charges too, 27 of 424 states fell by over 0.1 eV. This record's values include no such further random structures.", "At a charge of +4, the stage with random starts replaced the search's earlier state, for a gain of under 0.5 eV. That earlier state didn't go on to any larger supercell or hybrid, where it could be the lower. ", "To scale any error here, 0.1 eV is 1.9% of this crystal's gap in HSE06. The tests and other runs of ours that the methods' notes cite mostly used earlier builds of the programs."], "on r²SCAN": ["Aligned by the mean electrostatic potential, HSE06's valence-band top lies 0.69 eV below r²SCAN's, and its conduction-band bottom 0.35 eV above r²SCAN's, whose gap is 4.24 eV with the supercell's settings. Unless it is said below, a deep level stays put while those edges move, so its depth changes by that edge's shift.", "With r²SCAN, VASP also relaxed the states that are stable or nearly so in a larger supercell, of 120 atoms whose images lie 13.6 Å apart, and corrected them likewise. That changed their energies by −0.03 eV at +6, +0.09 eV at +5, −0.15 eV at +4, +0.01 eV at +3, +0.01 eV at +2, +0.06 eV at +1 and +0.10 eV at 0. The results include those changes, while the structures and the relaxation that follows a capture are the first cell's. Any other charge takes the change of the nearest one that was repeated. Counting from the valence-band top, the first cell alone gave (+6/+5) at 1.77 eV; (+5/+4) at 1.94 eV; (+4/+3) at 2.07 eV; (+3/+2) at 2.96 eV; (+2/+1) at 2.98 eV; (+1/0) at 3.90 eV. A still larger cell might move (+4/+3) by up to as much again, either way.", "The level (+6/+4) takes more than one electron at once, but there the charge +5 lies 0.09 eV higher, so near that a negative U isn't shown.", "At a charge of +4, with two unpaired electrons and 81% of the atoms' spin on one Mo, it has 7 O at 2.07 to 2.20 Å. At a charge of +3, with three unpaired electrons and 86% of the atoms' spin on one Mo, it has 6 O at 2.15 Å. At a charge of +2, it has 7 O at 2.24 to 2.28 Å. At a charge of +6, it has 6 O at 1.91 to 1.95 Å, and 6 La atoms have moved 0.6 to 0.7 Å away from it. At a charge of +1, with one unpaired electron and 89% of the atoms' spin on one Mo, it has 6 O at 2.27 Å.", "At a charge of +1 the defect can capture a hole from the valence-band top, which frees 3.02 eV. The atoms then move, by 6.0 amu^½ Å in mass-weighted distance, and give 1.04 eV to phonons, so the emission peaks at 1.98 eV. Of that relaxation, 0.39 eV is the correction for the cell's size, mostly for the ions' polarisation beyond it. The motion and its forces are only those within the cell. By the forces that set off that motion, the phonons' mean energy is 40 meV, and so the Huang–Rhys factor is 26. That makes the band 0.48 eV wide at half its height in the cold, and 0.59 eV at 300 K. The two states' parabolas cross 0.95 eV up, which is the classical barrier to capture without light. Any error in HSE06's gap passes into these energies. Stiff modes rule the phonons' mean energy, so the Huang–Rhys factor is a lower bound. This isn't the light of a transition within Mo's own d or f shells, which wasn't calculated. The hole is taken from its band's edge, though by this method it first traps itself in this crystal, by 0.55 eV, which would lower the zero-phonon line by as much. In our tests of an earlier version of this method in GaN, emission peaks were 0.15 to 0.9 eV too low, or 4 to 26% of its gap.", "Where Mo has a partly filled d or f shell, its levels are less sure, since r²SCAN misplaces such a shell. Much of the conduction-band bottom lies on La, whose 4f levels r²SCAN misplaces, so the defect's levels are less sure than usual. No run was made at a negative charge, since the search stops where PBEsol shows no level of the defect's own for more electrons, so such a state isn't ruled out. At a charge of +6 the correction for the cell's size is 4.0 eV. It takes the charge as a point, and hasn't been tested here at so high a charge, so what rests on that state is less sure than usual.", "With the Fermi level less than 1.80 eV above the valence-band top its energy is below zero, so it would form until it had pushed the Fermi level back.", "The size correction reaches 4.0 eV in the first supercell, so the energy at a charge of +6, +5 and +4 is less sure. The charge +2 is stable by only 0.03 eV, which is within this method's error, so it may not be stable at all. Its structure at a charge of 0 isn't described here, and may differ by bonds that are broken or made. HSE06 often makes so wide a gap too narrow, by a few tenths of an eV or, in the widest, by over 2 eV, so levels may lie further from one edge or both than is given, and one just inside the true gap may be missed. The edges' error also passes into the formation energies of charged states, and of those with a shallow or localised carrier.", "The chemical potentials rest on energies at 0 K in r²SCAN, by our DFT code, of the elements, the host and any competing phases, each relaxed within its symmetry and searched for lower magnetic states in small cells. Those phases were picked from lists of known and predicted crystals by earlier calculations and learned potentials' estimates, so one may have been missed. Unmeasured cells that seem to be only the host with a little of the guest weren't counted."], "on HSE06": ["Our DFT code then relaxed the perfect cell and seven of the defect's structures in HSE06, on the same lattice. The perfect cell's atoms moved by up to 0.01 Å, which gained 0.01 eV, and the defect's structures were given the same moves beforehand. The valence-band top and the gap of 5.23 eV are HSE06's by our DFT code for the crystal's own cell, whose atoms were relaxed likewise, but on a k-mesh and with its symmetry kept. That narrowed the gap by 0.05 eV.", "At each structure's end our DFT code searched for a lower electronic state, with the net spin free. The atoms were held in that search, so it can miss a state that is lower only once they have moved. For the states that count it found none more than 0.03 eV lower.", "With r²SCAN, VASP also relaxed the states that are stable or nearly so in a larger supercell, of 120 atoms whose images lie 13.6 Å apart, and corrected them likewise. That changed their energies by −0.03 eV at +6, +0.09 eV at +5, −0.15 eV at +4, +0.01 eV at +3, +0.01 eV at +2, +0.06 eV at +1 and +0.10 eV at 0. HSE06 wasn't run in that cell, and its energies at those charges are given the same changes. A still larger cell might move a level by up to as much again, either way. Any other charge takes the change of the nearest one that was repeated.", "As the Fermi level rises through the gap, the defect's charge goes from +6 to +4, then +3, then +2, then +1, then 0. (+6/+4) lies 1.67 eV above the valence-band top and 3.57 eV below the conduction-band bottom. It takes more than one electron at once, but there the charge +5 lies 0.00 eV higher, so near that a negative U isn't shown. (+4/+3) lies 2.19 eV above the valence-band top and 3.04 eV below the conduction-band bottom. (+3/+2) lies 2.98 eV above the valence-band top and 2.26 eV below the conduction-band bottom. (+2/+1) lies 3.08 eV above the valence-band top and 2.16 eV below the conduction-band bottom. (+1/0) lies 4.06 eV above the valence-band top and 1.17 eV below the conduction-band bottom. No negative state was found to be stable in the gap.", "Counting from the valence-band top, the study from r²SCAN's energies, in HSE06's gap of 5.28 eV on r²SCAN's structure, has (+6/+4) at 1.80 eV; (+4/+3) at 2.22 eV; (+3/+2) at 2.96 eV; (+2/+1) at 3.02 eV; (+1/0) at 3.94 eV.", "At a charge of +4, with two unpaired electrons and 70% of the atoms' spin on one Mo, it has 7 O at 2.07 to 2.19 Å. At a charge of +3, with three unpaired electrons and 73% of the atoms' spin on one Mo, it has 6 O at 2.14 Å. At a charge of +6, it has 6 O at 1.90 to 1.93 Å, and 6 La atoms have moved 0.6 to 0.7 Å away from it. At a charge of +2, it has 7 O at 2.24 to 2.26 Å. At a charge of +1, with one unpaired electron and 75% of the atoms' spin on one Mo, it has 6 O at 2.26 Å.", "The defect's own relaxation in HSE06 gained 0.04 eV at +6, 0.03 eV at +5, 0.03 eV at +4, 0.01 eV at +3, 0.02 eV at +2, 0.01 eV at +1 and 0.01 eV at 0.", "At a charge of +4 the defect can capture an electron from the conduction-band bottom, which frees 3.04 eV. The atoms then move, by 9.3 amu^½ Å in mass-weighted distance, and give 2.49 eV to phonons, so the emission peaks at 0.55 eV. Of that relaxation, 0.26 eV is the correction for the cell's size, mostly for the ions' polarisation beyond it. The motion and its forces are only those within the cell. By the forces that set off that motion, the phonons' mean energy is 36 meV, and so the Huang–Rhys factor is 69. That makes the band 0.71 eV wide at half its height in the cold, and 0.91 eV at 300 K. The two states' parabolas cross 0.03 eV up, which is the classical barrier to capture without light. Any error in HSE06's gap passes into these energies. Stiff modes rule the phonons' mean energy, so the Huang–Rhys factor is a lower bound. This isn't the light of a transition within Mo's own d or f shells, which wasn't calculated. By these energies so much of what the capture frees goes to phonons that it would hardly give light, so its peak and width are only for information. This hybrid's light, as it's calculated here, wasn't checked against measurement.", "Where Mo has a partly filled d or f shell, its levels are less sure, since its starting structures and spins come from semilocal functionals, and a hybrid too can misplace such a shell. Much of the conduction-band bottom lies on La, whose 4f levels r²SCAN misplaces, so the defect's levels are less sure than usual. No run was made at a negative charge, since the search stops where PBEsol shows no level of the defect's own for more electrons, so such a state isn't ruled out. At a charge of +6 the correction for the cell's size is 2.6 eV. It takes the charge as a point, and hasn't been tested here at so high a charge, so what rests on that state is less sure than usual.", "The charge +2 is stable by only 0.05 eV, which is within this method's error, so it may not be stable at all. HSE06 often makes so wide a gap too narrow, by a few tenths of an eV or, in the widest, by over 2 eV, so levels may lie further from one edge or both than is given, and one just inside the true gap may be missed."], "on DD-RSH-CAM": ["Our DFT code then relaxed the perfect cell and seven of the defect's structures in DD-RSH-CAM, on the same lattice. The perfect cell's atoms moved by up to 0.01 Å, which gained 0.03 eV, and the defect's structures were given the same moves beforehand. The valence-band top and the gap of 6.23 eV are DD-RSH-CAM's by our DFT code for the crystal's own cell, whose atoms were relaxed likewise, but on a k-mesh and with its symmetry kept. That narrowed the gap by 0.07 eV. DD-RSH-CAM's share of exact exchange falls from 100% at short range to 22% at long range, which is the inverse of the crystal's electronic permittivity, and is half way between at 0.3 Å.", "At each structure's end our DFT code searched for a lower electronic state, with the net spin free. The atoms were held in that search, so it can miss a state that is lower only once they have moved. For the states that count it found none more than 0.03 eV lower.", "With r²SCAN, VASP also relaxed the states that are stable or nearly so in a larger supercell, of 120 atoms whose images lie 13.6 Å apart, and corrected them likewise. That changed their energies by −0.03 eV at +6, +0.09 eV at +5, −0.15 eV at +4, +0.01 eV at +3, +0.01 eV at +2, +0.06 eV at +1 and +0.10 eV at 0. DD-RSH-CAM wasn't run in that cell, and its energies at those charges are given the same changes. A still larger cell might move a level by up to as much again, either way. Any other charge takes the change of the nearest one that was repeated.", "As the Fermi level rises through the gap, the defect's charge goes from +6 to +5, then +4, then +3, then +1, then 0. (+6/+5) lies 2.19 eV above the valence-band top and 4.04 eV below the conduction-band bottom. (+5/+4) lies 2.27 eV above the valence-band top and 3.96 eV below the conduction-band bottom. (+4/+3) lies 2.76 eV above the valence-band top and 3.47 eV below the conduction-band bottom. (+3/+1) lies 3.84 eV above the valence-band top and 2.39 eV below the conduction-band bottom. It takes more than one electron at once, but there the charge +2 lies 0.07 eV higher, so near that a negative U isn't shown. (+1/0) lies 4.91 eV above the valence-band top and 1.32 eV below the conduction-band bottom. No negative state was found to be stable in the gap.", "Counting from the valence-band top, the study from r²SCAN's energies, in HSE06's gap of 5.3 eV, has (+6/+4) at 1.80 eV; (+4/+3) at 2.22 eV; (+3/+2) at 2.96 eV; (+2/+1) at 3.02 eV; (+1/0) at 3.94 eV. That puts (+6/+4) 3.49 eV, (+4/+3) 3.06 eV, (+3/+2) 2.32 eV, (+2/+1) 2.26 eV and (+1/0) 1.35 eV below HSE06's conduction-band bottom.", "At a charge of +4, with two unpaired electrons and 73% of the atoms' spin on one Mo, it has 7 O at 2.05 to 2.18 Å. At a charge of +5, with one unpaired electron and 70% of the atoms' spin on one Mo, it has 6 O at 1.88 to 2.03 Å, and 6 O atoms have moved 0.6 to 0.7 Å towards it. At a charge of +3, with three unpaired electrons and 75% of the atoms' spin on one Mo, it has 6 O at 2.14 Å. At a charge of +6, it has 6 O at 1.88 to 1.91 Å, and 6 La atoms have moved 0.6 to 0.7 Å away from it. At a charge of +1, with one unpaired electron and 77% of the atoms' spin on one Mo, it has 6 O at 2.26 Å.", "The defect's own relaxation in DD-RSH-CAM gained 0.13 eV at +6, 0.08 eV at +5, 0.06 eV at +4, 0.02 eV at +3, 0.03 eV at +2, 0.02 eV at +1 and 0.02 eV at 0.", "At a charge of +4 the defect can capture an electron from the conduction-band bottom, which frees 3.47 eV. The atoms then move, by 9.5 amu^½ Å in mass-weighted distance, and give 2.70 eV to phonons, so the emission peaks at 0.77 eV. Of that relaxation, 0.26 eV is the correction for the cell's size, mostly for the ions' polarisation beyond it. The motion and its forces are only those within the cell. By the forces that set off that motion, the phonons' mean energy is 38 meV, and so the Huang–Rhys factor is 70. That makes the band 0.76 eV wide at half its height in the cold, and 0.95 eV at 300 K. The two states' parabolas cross 0.06 eV up, which is the classical barrier to capture without light. Any error in DD-RSH-CAM's gap passes into these energies. Stiff modes rule the phonons' mean energy, so the Huang–Rhys factor is a lower bound. This isn't the light of a transition within Mo's own d or f shells, which wasn't calculated. By these energies so much of what the capture frees goes to phonons that it would hardly give light, so its peak and width are only for information. This hybrid's light, as it's calculated here, wasn't checked against measurement.", "Where Mo has a partly filled d or f shell, its levels are less sure, since its starting structures and spins come from semilocal functionals, and a hybrid too can misplace such a shell. Much of the conduction-band bottom lies on La, whose 4f levels r²SCAN misplaces, so the defect's levels are less sure than usual. No run was made at a negative charge, since the search stops where PBEsol shows no level of the defect's own for more electrons, so such a state isn't ruled out. At a charge of +6 the correction for the cell's size is 2.6 eV. It takes the charge as a point, and hasn't been tested here at so high a charge, so what rests on that state is less sure than usual.", "The charge +5 is stable by only 0.04 eV, which is within this method's error, so it may not be stable at all. In our tests on oxides of Zn, Cd or main-group metals, DD-RSH-CAM's gap was usually wider than the measured one, in nine of them by 0.7 eV on average. So this gap may be too wide, and levels may lie nearer one edge or both than is given."]}, "run_times": ["HSE06 single point, with a search for lower states, in our DFT code, 2 runs (60 to 61 atoms): 315 to 409 s each on 8 vCPUs (AMD EPYC).", "HSE06 relaxation, with a search for lower states, in our DFT code, 9 runs (60 to 61 atoms): 194 to 1,957 s each on 8 vCPUs (AMD EPYC, Intel Xeon).", "HSE06 band edges of the host in our DFT code (5 atoms): 12 s on 16 vCPUs (AMD EPYC).", "HSE06 relaxation of the host's own cell in our DFT code (5 atoms): 23 s on 8 vCPUs (AMD EPYC).", "HSE06 band edges of the host in our DFT code (5 atoms): 26 s on 8 vCPUs (AMD EPYC).", "DD-RSH-CAM single point, with a search for lower states, in our DFT code, 2 runs (60 to 61 atoms): 382 to 2,307 s each on 8 vCPUs (AMD EPYC, Intel Xeon).", "DD-RSH-CAM relaxation, with a search for lower states, in our DFT code, 9 runs (60 to 61 atoms): 399 to 2,666 s each on 8 vCPUs (AMD EPYC, Intel Xeon).", "DD-RSH-CAM band edges of the host in our DFT code (5 atoms): 14 s on 16 vCPUs (AMD EPYC).", "DD-RSH-CAM relaxation of the host's own cell in our DFT code (5 atoms): 40 s on 8 vCPUs (Intel Xeon).", "DD-RSH-CAM band edges of the host in our DFT code (5 atoms): 98 s on 8 vCPUs (Intel Xeon).", "HSE06 single point of a reference in our DFT code (1 atoms): 21 s on 8 vCPUs (AMD EPYC).", "r²SCAN single point, with a search for lower states, in our DFT code, 7 runs (60 to 61 atoms): 45 to 270 s each on 8 vCPUs (AMD EPYC, Intel Xeon).", "r²SCAN single point of a reference in our DFT code (1 atoms): 4 s on 8 vCPUs (AMD EPYC).", "G₀W₀ of the host in our DFT code (5 atoms): 14 s on 16 vCPUs (AMD EPYC).", "G₀W₀ of a doped supercell in our DFT code, 2 runs (61 atoms): 106 to 206 s each on 16 vCPUs (AMD EPYC, Intel Xeon)."]}